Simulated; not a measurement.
{"formula": "Pd4AgAu3", "space_group": "P2/m", "property": "plasma frequency and Fermi velocity", "method": {"name": "r²SCAN", "program": "The DFT code and BoltzTraP2 26.3.1", "known_error": "In our tests on 28 metals, its plasma frequencies missed the measured ones by 13% in the median and were mostly too high, most of all in the magnets Fe and FeSn, at 1.7 and 2.6 times the measured."}, "notes": ["BoltzTraP2 interpolated the bands from 1143 irreducible k-points. The sums over the Fermi surface are at 300 K, without spin–orbit coupling. The plasma frequency is Drude's, unscreened. All electrons are taken to have one mean free path λ, which isn't calculated. Correlations that make electrons heavier are left out."], "values": {"plasma_frequency_eV": 5.19, "rms_fermi_velocity_1e5_m_per_s": 5.69, "resistivity_times_mean_free_path_1e-16_ohm_m2": 11.4, "lowest_plasma_frequency_eV": 4.78, "highest_plasma_frequency_eV": 5.66, "resistivity_times_mean_free_path_along_best_axis_1e-16_ohm_m2": 8.89, "resistivity_times_mean_free_path_along_worst_axis_1e-16_ohm_m2": 14.4}, "structure": {"cell": {"a": 5.671, "b": 2.838, "c": 8.499, "beta": 109.24}, "sites": [["Pd", "2m", 0.2567, 0, 0.498], ["Pd", "2n", 0.3789, 0.5, 0.253], ["Ag", "1a", 0, 0, 0], ["Au", "1d", 0.5, 0, 0], ["Au", "2n", 0.1188, 0.5, 0.7408]], "relaxed_in": "r²SCAN", "starting_structure": "a calculated one from the Alexandria database"}, "ground_state": {"method": "r²SCAN", "program": "dft", "energy_above_hull_meV_per_atom": 28, "magnetic_order": "none"}, "notes_on_the_results": {"notes": ["The plasma frequency is 5.66 eV along b, 5.08 at 4° from the normal to the bc plane and 4.78 at 4° from c, with a root mean square of 5.19. On their own k-mesh, these sums have 0.51 states per eV and atom at the Fermi level.", "The resistivity times λ is 8.89 × 10⁻¹⁶ Ω m² along b, 12.5 at 3° from a and 14.4 at 3° from the normal to the ab plane, with a harmonic mean of 11.4."]}, "run_times": {"this_property": ["r²SCAN single point with band energies, 6 runs (8 atoms, 336 k-points): from 12 s (bands at 154 k-points) to 17 s (bands at 320 k-points) on 16 vCPUs (AMD EPYC), summing to 87 s.", "BoltzTraP2, band interpolation and Boltzmann transport, 3 runs (8 atoms, 11 bands): from 19 s (426 irreducible k-points) to 24 s (1,143 irreducible k-points) on 4 vCPUs (Intel Xeon), summing to 63 s.", "Together these used 27 vCPU-minutes."]}}